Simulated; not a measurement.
{"formula": "Sr0.25Ca0.75Ta2O6", "space_group": "Pnma", "property": "random alloy", "of": {"alloy": "Sr1-xCaxTa2O6", "x": 0.75}, "method": {"name": "r²SCAN on a special quasirandom cell of 108 atoms, at 0 K and without the entropy of mixing; the gap is HSE06's without spin–orbit coupling, self-consistent on one k-point, plus what a dense mesh adds in the end members, and with degenerate band edges averaged", "program": "The DFT code, and icet 4.0 for the arrangement"}, "notes": ["A point with no name holds a band edge of an end member, and in the alloy may lie on a valley's slope.", "The gap with spin–orbit coupling is HSE06's, less the 0.03 eV that the coupling takes from the end members' gaps in r²SCAN, in proportion.", "In our tests two codes' mixing energies differed by up to 1.3 meV per atom, which here would be 0.06 eV in the interaction parameter.", "The cell holds only 3 Sr atoms, so it is a rough stand-in for a random alloy, above all for the bowing.", "The distances are means over each shared site's 8 nearest atoms.", "The formation energy is relative to fcc Ca, fcc Sr (ferromagnetic in r²SCAN, unlike the real metal; the moments lower that metal by about 8 meV per Sr atom), bcc Ta and O₂ molecules.", "Coordinates of k are in the reciprocal axes of the conventional cell."], "caution": "Some of these results are doubtful; see the notes after them.", "structure": {"cell": {"a": 11.087, "b": 7.538, "c": 5.43}, "sites": [[{"Sr": 0.25, "Ca": 0.75}, "4c", 0.0412, 0.25, 0.0412], ["Ta", "8d", 0.1415, 0.5053, 0.537], ["O", "4c", 0.1452, 0.25, 0.4529], ["O", "4c", 0.3761, 0.25, 0.1566], ["O", "8d", 0.024, 0.5387, 0.2739], ["O", "8d", 0.2128, 0.0582, 0.8669]], "relaxed_in": "r²SCAN", "starting_structure": "one between the relaxed SrTa2O6 and CaTa2O6, both begun in the structure of SrTa2O6, which is a measured one from the Crystallography Open Database"}, "values": {"band_gap_eV": 5.08, "band_gap_with_spin_orbit_eV": 5.05, "gap_type": null, "valence_top_at": "Γ", "conduction_bottom_at": "Γ", "gaps_to_the_conduction_edge_at_other_points_eV": {"near k = (0, 0.25, 0)": 5.32}, "bowing_at_this_x_eV": -0.02, "end_members_gaps_in_this_structure_eV": {"SrTa2O6": 4.86, "CaTa2O6": 5.15}, "mixing_energy_meV_per_atom": 3.2, "interaction_parameter_eV_per_shared_site": 0.155, "formation_energy_eV_per_atom": -3.289, "density_g_per_cm3": 7.46, "volume_Å3_per_atom": 12.61, "volume_above_vegards_law_percent": 0.1, "mean_nearest_neighbour_distances_Å": {"Sr–O": 2.56, "Ca–O": 2.49}}, "ground_state": {"method": "r²SCAN", "program": "dft", "energy_above_hull_meV_per_atom": 3}, "notes_on_the_results": {"notes": ["The direct and indirect gaps are too close to tell which is the smaller.", "The structure is the supercell's average, in SrTa2O6's symmetry, and the atoms lie up to 0.08 Å from its sites. A learned potential took the relaxation's first steps, and DFT finished it."], "on_the_method": {"known_error": "In our tests on 35 oxides of early transition metals to which it gave over 4 eV, HSE06's gap was always wider than the measured one, mostly an edge of absorption, by 1.0 eV on average."}}, "run_times": {"this_property": ["The learned potential PET-MAD, first guess at the structure, which DFT may not use, 2 runs (36 atoms): 10 to 13 s each on 4 vCPUs (AMD EPYC).", "r²SCAN single point, 2 runs (36 atoms): 14 s (24 k-points, spin-polarised) and 14 s (90 k-points) on 16 vCPUs (AMD EPYC).", "r²SCAN single point (36 atoms, 18 k-points): 17 s on 4 vCPUs (AMD EPYC).", "r²SCAN relaxation (36 atoms, 24 k-points, 6 steps): 14 s on 16 vCPUs (AMD EPYC).", "r²SCAN single point with band energies (36 atoms, 24 k-points, bands at 58 k-points): 22 s on 16 vCPUs (AMD EPYC).", "r²SCAN single point with band energies (36 atoms, 24 k-points, bands at 4 k-points): 21 s on 4 vCPUs (AMD EPYC).", "r²SCAN+SOC single point with band energies (36 atoms, 18 k-points, bands at 12 k-points): 21 s on 16 vCPUs (AMD EPYC).", "r²SCAN single point, 3 runs (36 atoms, 24 k-points): from 27 s to 38 s (spin-polarised) on 4 vCPUs (AMD EPYC), summing to 94 s.", "r²SCAN single point, 2 runs (36 atoms): 12 s (24 k-points, spin-polarised) and 13 s (96 k-points) on 16 vCPUs.", "r²SCAN relaxation, 3 runs: from 13 s (36 atoms, 18 k-points, 6 steps) to 65 s (108 atoms, 2×2×2 k-mesh, 5 steps) on 16 vCPUs (AMD EPYC), summing to 92 s.", "r²SCAN single point with band energies, 3 runs: from 13 s (36 atoms, 24 k-points, bands at 11 k-points) to 21 s (36 atoms, 24 k-points, bands at 57 k-points) on 16 vCPUs, summing to 53 s.", "r²SCAN single point with band energies, 2 runs (36 atoms, 3 k-points, bands at 2 k-points): 12 to 13 s each on 4 vCPUs (AMD EPYC).", "The learned potential PET-MAD, relaxations of the shaken end members, with the choice of their supercell (108 atoms): 70 s on 4 vCPUs (AMD EPYC).", "HSE06 single point with band energies, 4 runs (36 atoms, bands at 2 k-points): from 30 s (18 k-points) to 43 s (3 k-points) on 16 vCPUs, summing to 2.3 min.", "icet and the learned potential PET-MAD, search for a special quasirandom structure, and its relaxation to start DFT from (108 atoms): 48 s on 4 vCPUs (AMD EPYC).", "r²SCAN+SOC single point with band energies, 2 runs (36 atoms, 3 k-points, bands at 2 k-points): 10 to 13 s each on 16 vCPUs (AMD EPYC).", "HSE06 single point with unfolded bands (108 atoms, 1 k-point, bands at 2 k-points): 16 min on 16 vCPUs (AMD EPYC).", "Together these used 6.4 vCPU-hours.", "Of these, the runs added for a random alloy's supercell (methods run: a learned potential, r²SCAN, HSE06, r²SCAN+SOC) used 6.3 vCPU-hours.", "A calculation may also rest on runs that weren't added for it.", "Its runs, timed or not, include those on its pure end members."]}}